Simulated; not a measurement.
{"material": "Bi(0001) on Nb₂O₅(110) (B-type pentoxide structure)", "family": "metal films on oxides and halides", "design": {"metal": "Bi(0001)", "substrate": "Nb2O5(110)"}, "interface": "Bi(0001) on Nb₂O₅(110) (B-type pentoxide structure)", "metal_structure": "α-arsenic", "model": "A clean film on a clean face, at 0 K. It is strained to a common cell with at least six of its atoms to a layer, and never to a smaller one or a multiple of that, even where the two lattices match, so it usually meets the face at many different sites. The work of adhesion is the work to part them, or twice the metal's surface energy if that is less. The contact angle follows from it by the Young–Dupré equation.", "method": "r²SCAN+rVV10 with PAW at 450 eV, in the DFT code. The learned potential PET-MAD searched for the face's reconstruction and the film's placing, and DFT relaxed the lowest that it found, with the ceramic's lower half held and the film's outer layers rigid. There is no dipole correction. Each material's crystal and surface energy, and an insulator's band edges, were calculated once beforehand, and aren't among this design's timed runs.", "check_against_measurements": {"summary": "The work of adhesion was compared with published wetting, mostly read at second hand (Harding 1970, Ogino 1973, Li 1992, Gladkikh 2015, and others). Nearly all is of liquid drops, whose works were divided by 0.78, the median ratio of the liquids' measured tensions to the calculated surface energies. On 46 pairs, changes were 0.73 J/m² off, against 0.84 for predicting none, but changes of substrate alone were no better than predicting none, and Fe, Co and Ni on silica came out about 1 J/m² too low. So the least change is supported only for a change of metal. A single contact angle, fitted to all pairs, does better, at 0.60. Pairs that reacted in the laboratory were left out, though some are allowed here, such as Ti on MgO. The angle was not scored, and the height and the barrier are unchecked. Three pairs that were found later, on Y₂O₃ and BaTiO₃, were missed by 0.4 to 0.6 J/m², and leave those figures nearly as they are. Only 16 of the listed crystals were compared, so the rest are unchecked, as are films of Sb, Bi and compounds.", "properties": {"work of adhesion": {"bar": "missed, with an error in a change of 0.73 J/m² where at most 0.45 was allowed, and 73% of signs right where 80% were needed", "least_change_taken_as_resolved": "0.8 J/m²"}}, "failed": {"a work of adhesion's change between two substrates": "an error in a change of 0.68 J/m², against a bar of 0.45 and 0.60 for predicting no change"}}, "warnings": ["There is no Hubbard U, and no spin unless the metal is a magnet, so electrons that pass to the oxide's cations are poorly described.", "There is no spin–orbit coupling, which weakens the bonds of metallic bismuth, and lowers the conduction edge of a compound of lead or bismuth."], "work_of_adhesion_J_per_m2": 0.37, "work_to_part_J_per_m2": 0.37, "work_to_part_before_sides_relax_J_per_m2": 0.45, "work_to_part_by_PET_MAD_J_per_m2": 0.22, "given_back_as_sides_relax_J_per_m2": {"film": 0.02, "ceramic": 0.06}, "contact_angle_degrees": 79, "metal_surface_energy_J_per_m2": 0.31, "ceramic_surface_energy_mean_of_both_faces_J_per_m2": 1.24, "first_layer_above_highest_ceramic_atom_angstrom": 2.44, "first_layer_to_nearest_ceramic_atom": {"Bi–O": {"least_angstrom": 2.84, "mean_angstrom": 3.15, "film_atoms": 6, "film_atoms_near_the_least": 4, "near_means_within_angstrom": 0.35}, "Bi–Nb": {"least_angstrom": 3.11, "mean_angstrom": 3.82, "film_atoms": 6, "film_atoms_near_the_least": 1, "near_means_within_angstrom": 0.35}}, "in_the_top_angstrom_of_a_cell_of_the_bare_face": "2 O and 1 Nb", "area_angstrom2": 110.4, "film_principal_strains": [0.0677, -0.0265], "angle_as_laid_between_film_shortest_in_plane_bond_and_face_shortest_repeat_degrees": 27.5, "k_mesh": [3, 2, 1], "electron_barrier_with_HSE06_edges_eV": 1.16, "ceramic_HSE06_gap_on_its_mesh_eV": 4.18, "barrier_range_over_the_middle_atoms_eV": 0.78, "barrier_definition": "The bulk's HSE06 conduction edge, lined up on the electrostatic potential at the slab's middle atoms, less the slab's r²SCAN+rVV10 Fermi level. The range is the span of those atoms' line-ups. That span is between single sites of a thin, relaxed slab, and isn't the mean's error. In 173 test designs the innermost atoms alone moved the mean by at most about 0.25 eV.", "bulk_HSE06_and_r2SCAN_edges_seconds_on_16_CPUs": 34, "crystals": ["Nb₂O₅ is indexed in C2/c, with a = 12.775 Å, b = 4.868 Å, c = 5.549 Å, β = 105.1°, as DFT relaxed it. It started from the Crystallography Open Database's entry 1528678, which PET-MAD relaxed first.", "Bi is indexed in R-3m, with a = 4.521 Å, c = 12.034 Å, as DFT relaxed it. It started from the Crystallography Open Database's entry 9009658, which PET-MAD relaxed first."], "structure_relaxed_by_PET_MAD": {"cell_angstrom": [[3.889, 6.631, 0.0], [-12.757, 6.631, 0.0], [0.0, 0.0, 31.694]], "elements": ["O", "O", "O", "Nb", "Nb", "Nb", "O", "O", "O", "O", "O", "O", "O", "O", "O", "Nb", "Nb", "Nb", "O", "O", "O", "O", "O", "O", "Nb", "Nb", "Nb", "O", "O", "O", "O", "O", "O", "O", "O", "O", "Nb", "Nb", "Nb", "O", "O", "O", "O", "O", "O", "Nb", "Nb", "Nb", "O", "O", "O", "O", "O", "O", "O", "O", "O", "Nb", "Nb", "Nb", "O", "O", "O", "O", "O", "O", "Nb", "Nb", "Nb", "O", "O", "O", "O", "O", "O", "O", "O", "O", "Nb", "Nb", "Nb", "O", "O", "O", "Bi", "Bi", "Bi", "Bi", "Bi", "Bi", "Bi", "Bi", "Bi", "Bi", "Bi", "Bi", "Bi", "Bi", "Bi", "Bi", "Bi", "Bi", "Bi", "Bi", "Bi", "Bi", "Bi", "Bi", "Bi", "Bi", "Bi", "Bi", "Bi", "Bi", "Bi", "Bi", "Bi", "Bi", "Bi", "Bi"], "positions_angstrom": [[-7.558, 11.22, 5.5], [-0.349, 4.59, 5.5], [-5.897, 4.59, 5.5], [-7.011, 9.451, 6.123], [0.198, 2.82, 6.123], [-5.351, 2.82, 6.123], [-6.97, 7.611, 5.635], [0.238, 0.98, 5.635], [-1.422, 7.611, 5.635], [-4.508, 7.196, 6.574], [-10.056, 7.196, 6.574], [1.041, 7.196, 6.574], [-5.332, 9.686, 6.653], [-10.88, 9.686, 6.653], [-3.672, 3.055, 6.653], [-7.866, 12.704, 6.728], [-0.657, 6.073, 6.728], [-6.205, 6.073, 6.728], [-2.645, 9.323, 7.504], [-8.193, 9.323, 7.504], [-0.984, 2.692, 7.504], [-7.662, 5.454, 7.614], [-9.322, 12.084, 7.614], [-2.113, 5.454, 7.614], [-4.281, 8.409, 7.975], [-9.83, 8.409, 7.975], [-2.621, 1.779, 7.975], [-6.612, 11.765, 8.11], [0.596, 5.135, 8.11], [-4.952, 5.135, 8.11], [-6.147, 7.551, 8.455], [-11.695, 7.551, 8.455], [-0.598, 7.551, 8.455], [-3.348, 7.197, 9.093], [-8.897, 7.197, 9.093], [2.2, 7.197, 9.093], [-9.064, 5.09, 9.238], [2.033, 5.09, 9.238], [-3.516, 5.09, 9.238], [-4.707, 9.866, 9.247], [-10.256, 9.866, 9.247], [-3.047, 3.235, 9.247], [-7.443, 9.504, 10.3], [-0.163, 2.888, 10.281], [-1.914, 9.507, 10.232], [-7.052, 7.714, 10.201], [0.174, 1.088, 10.206], [-1.501, 7.719, 10.196], [-7.196, 5.555, 10.25], [-8.855, 12.17, 10.289], [-1.632, 5.556, 10.255], [-9.945, 5.209, 10.976], [1.16, 5.268, 10.98], [-4.396, 5.169, 10.993], [-5.558, 7.634, 11.312], [-11.102, 7.634, 11.307], [-0.036, 7.708, 11.33], [-7.929, 11.047, 11.483], [-0.697, 4.435, 11.45], [-6.29, 4.407, 11.44], [-2.852, 7.287, 11.798], [-8.37, 7.314, 11.796], [-1.176, 0.716, 11.798], [-4.022, 10.085, 11.953], [-9.51, 10.133, 12.124], [-2.295, 3.446, 11.885], [-4.369, 6.722, 12.617], [-9.887, 6.739, 12.628], [1.212, 6.738, 12.618], [-6.811, 9.749, 12.876], [0.401, 3.165, 12.892], [-5.297, 3.08, 12.792], [-7.686, 12.236, 12.889], [-0.518, 5.628, 12.848], [-6.076, 5.597, 12.848], [-9.08, 5.21, 13.831], [1.966, 5.32, 13.788], [-3.596, 5.126, 13.773], [-5.138, 9.983, 13.385], [-10.721, 10.024, 13.505], [-3.576, 3.321, 13.19], [-4.593, 8.136, 13.945], [-10.164, 8.129, 13.919], [0.887, 8.236, 13.911], [1.582, 12.341, 16.372], [-2.467, 10.084, 16.292], [-2.778, 14.436, 16.251], [-6.828, 12.293, 16.322], [-6.91, 16.696, 16.664], [1.775, 7.846, 16.57], [-1.031, 7.959, 17.988], [-1.191, 12.355, 17.846], [-5.278, 10.061, 17.77], [-5.389, 14.397, 17.97], [-9.402, 12.331, 18.1], [3.023, 10.193, 18.062], [0.804, 5.802, 20.57], [0.622, 10.223, 20.57], [-3.448, 8.012, 20.57], [-3.63, 12.433, 20.57], [-7.701, 10.223, 20.57], [-7.883, 14.643, 20.57], [1.918, 12.433, 22.183], [-2.152, 10.223, 22.183], [-2.334, 14.643, 22.183], [-6.405, 12.433, 22.183], [-6.586, 16.853, 22.183], [2.1, 8.012, 22.183], [-0.674, 8.012, 24.581], [-0.856, 12.433, 24.581], [-4.926, 10.223, 24.581], [-5.108, 14.643, 24.581], [-9.179, 12.433, 24.581], [3.396, 10.223, 24.581], [0.804, 5.802, 26.194], [0.622, 10.223, 26.194], [-3.448, 8.012, 26.194], [-3.63, 12.433, 26.194], [-7.701, 10.223, 26.194], [-7.883, 14.643, 26.194]]}, "structure_relaxed_by_DFT": {"cell_angstrom": [[3.889, 6.631, 0.0], [-12.757, 6.631, 0.0], [0.0, 0.0, 31.694]], "elements": ["O", "O", "O", "Nb", "Nb", "Nb", "O", "O", "O", "O", "O", "O", "O", "O", "O", "Nb", "Nb", "Nb", "O", "O", "O", "O", "O", "O", "Nb", "Nb", "Nb", "O", "O", "O", "O", "O", "O", "O", "O", "O", "Nb", "Nb", "Nb", "O", "O", "O", "O", "O", "O", "Nb", "Nb", "Nb", "O", "O", "O", "O", "O", "O", "O", "O", "O", "Nb", "Nb", "Nb", "O", "O", "O", "O", "O", "O", "Nb", "Nb", "Nb", "O", "O", "O", "O", "O", "O", "O", "O", "O", "Nb", "Nb", "Nb", "O", "O", "O", "Bi", "Bi", "Bi", "Bi", "Bi", "Bi", "Bi", "Bi", "Bi", "Bi", "Bi", "Bi", "Bi", "Bi", "Bi", "Bi", "Bi", "Bi", "Bi", "Bi", "Bi", "Bi", "Bi", "Bi", "Bi", "Bi", "Bi", "Bi", "Bi", "Bi", "Bi", "Bi", "Bi", "Bi", "Bi", "Bi"], "positions_angstrom": [[-7.558, 11.22, 5.5], [-0.349, 4.59, 5.5], [-5.897, 4.59, 5.5], [-7.011, 9.451, 6.123], [0.198, 2.82, 6.123], [-5.351, 2.82, 6.123], [-6.97, 7.611, 5.635], [0.238, 0.98, 5.635], [-1.422, 7.611, 5.635], [-4.508, 7.196, 6.574], [-10.056, 7.196, 6.574], [1.041, 7.196, 6.574], [-5.332, 9.686, 6.653], [-10.88, 9.686, 6.653], [-3.672, 3.055, 6.653], [-7.866, 12.704, 6.728], [-0.657, 6.073, 6.728], [-6.205, 6.073, 6.728], [-2.645, 9.323, 7.504], [-8.193, 9.323, 7.504], [-0.984, 2.692, 7.504], [-7.662, 5.454, 7.614], [-9.322, 12.084, 7.614], [-2.113, 5.454, 7.614], [-4.281, 8.409, 7.975], [-9.83, 8.409, 7.975], [-2.621, 1.779, 7.975], [-6.612, 11.765, 8.11], [0.596, 5.135, 8.11], [-4.952, 5.135, 8.11], [-6.147, 7.551, 8.455], [-11.695, 7.551, 8.455], [-0.598, 7.551, 8.455], [-3.348, 7.197, 9.093], [-8.897, 7.197, 9.093], [2.2, 7.197, 9.093], [-9.064, 5.09, 9.238], [2.033, 5.09, 9.238], [-3.516, 5.09, 9.238], [-4.707, 9.866, 9.247], [-10.256, 9.866, 9.247], [-3.047, 3.235, 9.247], [-7.419, 9.53, 10.281], [-0.169, 2.897, 10.26], [-1.906, 9.519, 10.211], [-7.055, 7.726, 10.203], [0.167, 1.086, 10.208], [-1.515, 7.72, 10.191], [-7.199, 5.555, 10.232], [-8.861, 12.168, 10.28], [-1.639, 5.546, 10.24], [-9.937, 5.231, 10.949], [1.154, 5.251, 10.958], [-4.398, 5.188, 10.959], [-5.567, 7.621, 11.289], [-11.114, 7.633, 11.287], [-0.041, 7.674, 11.29], [-7.927, 11.047, 11.485], [-0.707, 4.423, 11.443], [-6.284, 4.416, 11.42], [-2.851, 7.308, 11.765], [-8.37, 7.346, 11.761], [-1.184, 0.724, 11.77], [-3.999, 10.114, 11.988], [-9.472, 10.146, 12.15], [-2.312, 3.461, 11.905], [-4.35, 6.726, 12.624], [-9.866, 6.746, 12.632], [1.21, 6.734, 12.612], [-6.748, 9.787, 12.869], [0.376, 3.171, 12.896], [-5.249, 3.1, 12.75], [-7.668, 12.251, 12.876], [-0.531, 5.63, 12.832], [-6.07, 5.604, 12.831], [-9.06, 5.275, 13.799], [1.947, 5.336, 13.763], [-3.605, 5.182, 13.746], [-5.1, 10.019, 13.442], [-10.741, 10.03, 13.513], [-3.565, 3.34, 13.239], [-4.572, 8.138, 13.912], [-10.185, 8.137, 13.888], [0.864, 8.216, 13.882], [1.652, 12.354, 16.303], [-2.425, 10.104, 16.197], [-2.743, 14.462, 16.181], [-6.8, 12.343, 16.306], [-6.864, 16.738, 16.62], [1.87, 7.856, 16.512], [-0.974, 7.979, 17.935], [-1.147, 12.374, 17.794], [-5.231, 10.085, 17.743], [-5.33, 14.45, 17.952], [-9.349, 12.363, 18.112], [3.066, 10.207, 18.037], [0.783, 5.773, 20.385], [0.601, 10.193, 20.385], [-3.47, 7.983, 20.385], [-3.652, 12.404, 20.385], [-7.722, 10.193, 20.385], [-7.904, 14.614, 20.385], [1.897, 12.404, 21.998], [-2.174, 10.193, 21.998], [-2.355, 14.614, 21.998], [-6.426, 12.404, 21.998], [-6.608, 16.824, 21.998], [2.079, 7.983, 21.998], [-0.695, 7.983, 24.396], [-0.877, 12.404, 24.396], [-4.948, 10.193, 24.396], [-5.13, 14.614, 24.396], [-9.2, 12.404, 24.396], [3.375, 10.193, 24.396], [0.783, 5.773, 26.009], [0.601, 10.193, 26.009], [-3.47, 7.983, 26.009], [-3.652, 12.404, 26.009], [-7.722, 10.193, 26.009], [-7.904, 14.614, 26.009]]}, "run_times": ["search of a film's placings with PET-MAD (120 atoms): 151 s on 16 vCPUs (AMD EPYC).", "r²SCAN+rVV10 relaxation of a slab, 5 runs (36 to 120 atoms): 32 to 343 s each on 16 vCPUs (AMD EPYC).", "r²SCAN+rVV10 levels of a slab (120 atoms): 113 s on 16 vCPUs (Intel Xeon)."]}